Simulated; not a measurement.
{"material": "amorphous SiO₂/largely crystalline HfO₂ with an oxide layer of 50% Ge and 50% Tl", "family": "dipole layers between amorphous silica and largely crystalline hafnia", "design": {"dopant": "Tl", "codopant": "Ge", "share": 50}, "added_cations_1e14_per_cm2": {"Ge": 3.63, "Tl": 3.63}, "method": "Learned potentials made this structure. NEP89 quenched the two films, and PET-MAD relaxed them, and then, with every mass set to 25 u, melted the middle of the stack at 5000 K, held it at 3200 K for 4.5 ps, cooled it to 1400 K in 9 ps and then to 100 K, and relaxed it. r²SCAN at 500 eV (PAW, Γ point, dipole correction) then relaxed it for up to 12 steps, towards 0.12 eV/Å. Atoms tagged 0 stayed where the potentials put them, and those tagged 2 moved as one body. The undoped stacks' and crystalline oxides' values were calculated beforehand in the DFT code, with the same PAW files. A threshold shift is the vacuum step of a blank, which is the same stack with a layer of HfO₂, less this stack's.", "check_against_measurements": "This method missed its check: for six elements, differences between mean shifts were 0.32 V off, where 0.25 was allowed and predicting no change gives 0.44. That supports a large change's direction, and not its size. The other quantities are unchecked. No measured shift was compared for Ge. No measured shift was compared for Tl.", "limits": "There is no silicon channel, gate metal or fixed charge, and the layer was put at the interface by hand. The potentials have no explicit long-range electrostatics. PET-MAD's energies favour large dipoles more than r²SCAN's do, so it probably exaggerates differences between layers. The slab's free faces can set its gap. The melt's height is fixed by an assumed volume for each oxide, which the added thickness mostly repeats.", "note": "This is one small glass. Its step scatters from glass to glass by 0.6 to 1.2 V, depending on the layer, so only the mean of many is a prediction. A state's shares are as the DFT code divides it among the atoms, and another division would give other shares.", "zero_of_the_shifts": "The blank only adds HfO₂ to HfO₂, which should shift nothing, yet its vacuum step lies 0.26 ± 0.05 V from that of the stack with no layer, for an unknown cause. So the zero of these shifts is unsure by about that much, and those from the blank were mostly more negative than the measured ones.", "threshold_shift_of_all_cells_V": {"mean": -0.809, "standard_error": 0.084, "cells": 128, "mean_from_the_stack_with_no_layer": -0.544}, "r2SCAN": {"vacuum_step_hafnia_less_silica_eV": -2.266, "slab_gap_eV": 2.509, "highest_filled_state_shares": {"Si": 0.05, "O": 0.94, "Hf": 0.0, "Tl": 0.0, "Ge": 0.0}, "lowest_empty_state_shares": {"Si": 0.01, "O": 0.32, "Hf": 0.03, "Tl": 0.6, "Ge": 0.04}, "threshold_shift_V": 0.87, "largest_force_left_eV_per_angstrom": 0.524, "dopants": {"Ge": {"effective_coordination_number": 4.1, "oxygen_bond_angstrom": 1.777, "share_of_its_oxygens_on_Si": 0.06, "share_of_its_oxygens_on_Hf": 0.81}, "Tl": {"effective_coordination_number": 4.42, "oxygen_bond_angstrom": 2.75, "share_of_its_oxygens_on_Si": 0.41, "share_of_its_oxygens_on_Hf": 0.65}}, "Si_O_Si_bridges": 46, "oxygens_on_one_Si": 4, "O_O_bonds": 0}, "structure_from_the_learned_potentials": {"cell_angstrom": [10.5, 10.5, 29.0], "elements": "Si O O Si O O O O O O O O O O Si O O O O Si O Si O Si O O O Si O O Si O Si Si O O O O O Si O O Si Si Si Si Si O O O O O O Si Si O O O Si Si Si Si O O O O O O Si Si O O O O Hf O O Hf Hf O O Hf O O O O O Hf Hf O O Hf Hf O O Hf O O O O O Hf O O O Hf Hf Hf O O Hf O O O Hf O O O O O O O O Hf O Hf Hf Hf Hf O O O O O O O O Hf Hf Hf Hf O O O Tl O O O Ge O O Ge O O O O Ge O Tl Ge Tl Tl", "tags": "100111110011010010000000101011011001100100010100000110010011110011111001221221222221111112221121211121212221121212221122112211212111221212221111111111111111111111", "positions_angstrom": [[5.884, 5.308, 9.903], [6.033, 1.217, 6.311], [3.886, 8.082, 8.627], [3.419, 4.447, 11.504], [1.12, 1.411, 12.072], [1.124, 6.613, 12.029], [10.22, 0.613, 9.71], [7.304, 4.632, 10.385], [4.447, 2.524, 8.038], [1.002, 2.716, 5.274], [3.159, 3.046, 12.262], [7.279, 2.022, 10.775], [8.086, 0.843, 7.997], [1.408, 7.545, 9.682], [3.244, 1.565, 8.567], [6.092, 9.52, 7.843], [2.32, 4.999, 10.447], [9.304, 9.105, 8.046], [6.905, 5.936, 6.04], [1.547, 9.244, 5.878], [5.449, 5.414, 8.29], [9.769, 4.477, 8.507], [0.288, 3.91, 7.406], [2.596, 6.413, 6.001], [6.418, 0.395, 12.478], [10.462, 9.365, 5.599], [7.886, 9.976, 10.235], [6.982, 0.121, 7.013], [3.455, 5.508, 12.774], [4.799, 4.383, 10.687], [2.14, 1.703, 5.889], [4.856, 6.531, 15.963], [4.998, 8.032, 11.263], [4.805, 9.402, 8.814], [7.857, 9.764, 5.945], [9.026, 3.228, 9.15], [3.426, 7.661, 11.373], [8.753, 5.523, 7.816], [1.642, 5.239, 5.403], [2.676, 1.588, 11.698], [5.622, 3.816, 6.138], [9.032, 7.354, 5.982], [8.516, 5.862, 6.252], [7.642, 0.556, 11.403], [4.952, 2.414, 6.487], [10.079, 1.809, 12.476], [9.152, 8.893, 6.41], [4.192, 6.049, 5.981], [2.104, 0.169, 5.337], [2.278, 7.878, 5.296], [9.487, 4.816, 5.392], [2.86, 1.769, 10.106], [10.151, 1.981, 14.087], [5.515, 5.344, 6.654], [2.284, 7.912, 8.378], [5.217, 9.358, 10.365], [2.138, 6.531, 7.556], [2.01, 1.713, 7.525], [9.006, 10.411, 9.021], [2.64, 6.917, 12.568], [1.131, 6.125, 10.424], [8.253, 3.283, 10.552], [3.814, 0.082, 8.405], [1.738, 9.137, 7.481], [10.396, 5.357, 9.759], [8.981, 0.614, 12.332], [5.83, 6.784, 10.651], [3.688, 0.443, 12.327], [5.032, 10.273, 13.016], [0.465, 4.179, 5.816], [3.65, 2.209, 5.539], [5.284, 8.644, 12.765], [7.185, 10.127, 23.66], [1.937, 3.116, 23.677], [7.22, 8.28, 19.553], [1.938, 10.12, 23.665], [4.381, 6.613, 23.726], [2.138, 8.437, 19.613], [5.81, 3.116, 22.185], [9.625, 3.12, 23.723], [7.185, 3.123, 23.653], [0.565, 10.121, 22.193], [9.626, 6.623, 23.717], [7.65, 4.992, 15.184], [2.056, 0.406, 15.249], [9.644, 3.161, 16.474], [3.696, 1.333, 17.694], [4.868, 3.03, 18.108], [7.366, 4.853, 19.628], [1.937, 6.623, 23.675], [4.381, 3.111, 23.721], [0.567, 3.122, 22.202], [2.183, 4.851, 19.577], [9.791, 6.388, 16.374], [9.95, 4.871, 21.908], [3.661, 0.04, 16.159], [1.973, 8.368, 21.713], [10.112, 10.46, 16.564], [6.491, 10.133, 19.999], [9.11, 1.025, 18.742], [7.222, 8.37, 21.708], [10.054, 6.699, 18.424], [9.948, 8.372, 21.902], [0.857, 6.636, 20.085], [1.976, 4.873, 21.72], [8.48, 8.371, 23.29], [3.229, 1.363, 23.298], [7.315, 1.461, 19.581], [3.31, 6.797, 19.297], [7.223, 4.878, 21.704], [2.317, 1.339, 19.472], [4.38, 10.113, 23.724], [0.664, 10.186, 19.867], [9.626, 10.121, 23.716], [8.476, 1.371, 23.287], [7.22, 1.372, 21.702], [1.028, 1.726, 17.942], [5.981, 6.574, 20.035], [9.949, 1.374, 21.903], [4.694, 1.364, 21.902], [3.3, 8.612, 16.578], [3.411, 4.777, 17.821], [4.699, 4.867, 21.91], [3.229, 8.363, 23.299], [8.894, 8.75, 18.509], [4.934, 6.501, 18.103], [8.477, 4.871, 23.29], [0.626, 1.719, 15.78], [5.811, 10.117, 22.191], [0.893, 3.12, 20.116], [8.522, 6.599, 19.753], [6.014, 4.832, 18.092], [1.973, 1.376, 21.714], [4.697, 8.365, 21.908], [3.383, 3.075, 19.622], [7.187, 6.622, 23.669], [0.692, 4.875, 18.277], [0.568, 6.622, 22.198], [5.816, 6.617, 22.196], [3.232, 4.864, 23.304], [10.037, 3.077, 18.585], [6.166, 8.029, 17.885], [2.289, 5.857, 15.594], [6.008, 3.106, 20.026], [6.026, 3.678, 13.933], [9.4, 3.147, 11.751], [3.234, 10.041, 19.572], [2.748, 7.833, 13.914], [3.342, 7.247, 15.474], [4.569, 3.461, 16.003], [8.699, 4.816, 18.041], [8.959, 4.819, 16.246], [8.543, 3.176, 19.928], [0.802, 8.386, 18.068], [4.946, 0.002, 14.632], [6.455, 1.818, 17.808], [10.124, 10.031, 18.307], [1.832, 3.244, 15.636], [0.072, 8.636, 14.8], [3.041, 4.337, 16.101], [7.116, 7.501, 15.288], [7.696, 0.955, 15.684]]}, "structure_after_r2SCAN": {"cell_angstrom": [10.5, 10.5, 29.0], "elements": "Si O O Si O O O O O O O O O O Si O O O O Si O Si O Si O O O Si O O Si O Si Si O O O O O Si O O Si Si Si Si Si O O O O O O Si Si O O O Si Si Si Si O O O O O O Si Si O O O O Hf O O Hf Hf O O Hf O O O O O Hf Hf O O Hf Hf O O Hf O O O O O Hf O O O Hf Hf Hf O O Hf O O O Hf O O O O O O O O Hf O Hf Hf Hf Hf O O O O O O O O Hf Hf Hf Hf O O O Tl O O O Ge O O Ge O O O O Ge O Tl Ge Tl Tl", "tags": "100111110011010010000000101011011001100100010100000110010011110011111001221221222221111112221121211121212221121212221122112211212111221212221111111111111111111111", "positions_angstrom": [[5.838, 5.278, 9.902], [6.033, 1.217, 6.311], [3.886, 8.082, 8.627], [3.328, 4.461, 11.504], [1.114, 1.239, 11.916], [1.036, 6.654, 11.97], [9.961, 0.679, 9.952], [7.221, 4.532, 10.361], [4.447, 2.524, 8.038], [1.002, 2.716, 5.274], [3.05, 3.052, 12.251], [7.176, 1.91, 10.682], [8.086, 0.843, 7.997], [1.345, 7.557, 9.642], [3.244, 1.565, 8.567], [6.092, 9.52, 7.843], [2.249, 5.004, 10.428], [9.304, 9.105, 8.046], [6.905, 5.936, 6.04], [1.547, 9.244, 5.878], [5.449, 5.414, 8.29], [9.769, 4.477, 8.507], [0.288, 3.91, 7.406], [2.596, 6.413, 6.001], [6.31, 0.328, 12.477], [10.462, 9.365, 5.599], [7.753, 9.863, 10.184], [6.982, 0.121, 7.013], [3.344, 5.553, 12.755], [4.716, 4.407, 10.699], [2.14, 1.703, 5.889], [4.765, 6.77, 15.565], [4.956, 7.995, 11.225], [4.805, 9.402, 8.814], [7.857, 9.764, 5.945], [8.949, 3.22, 9.042], [3.389, 7.607, 11.255], [8.753, 5.523, 7.816], [1.642, 5.239, 5.403], [2.661, 1.57, 11.67], [5.622, 3.816, 6.138], [9.032, 7.354, 5.982], [8.516, 5.862, 6.252], [7.501, 0.449, 11.351], [4.952, 2.414, 6.487], [10.023, 1.588, 12.139], [9.152, 8.893, 6.41], [4.192, 6.049, 5.981], [2.104, 0.169, 5.337], [2.278, 7.878, 5.296], [9.487, 4.816, 5.392], [2.891, 1.797, 10.095], [10.159, 1.847, 13.782], [5.515, 5.344, 6.654], [2.284, 7.912, 8.378], [5.187, 9.343, 10.369], [2.138, 6.531, 7.556], [2.01, 1.713, 7.525], [8.929, 10.386, 9.067], [2.551, 6.972, 12.479], [1.071, 6.139, 10.389], [8.162, 3.167, 10.434], [3.814, 0.082, 8.405], [1.738, 9.137, 7.481], [10.335, 5.339, 9.777], [8.821, 0.463, 12.32], [5.835, 6.757, 10.659], [3.64, 0.433, 12.333], [4.928, 10.214, 13.051], [0.465, 4.179, 5.816], [3.65, 2.209, 5.539], [5.186, 8.584, 12.746], [7.06, 10.484, 23.229], [1.812, 3.473, 23.247], [7.041, 8.651, 19.128], [1.813, 10.477, 23.234], [4.256, 6.97, 23.296], [1.976, 8.702, 19.132], [5.685, 3.473, 21.755], [9.5, 3.477, 23.293], [7.06, 3.48, 23.223], [0.44, 10.478, 21.763], [9.502, 6.98, 23.286], [7.641, 5.204, 14.674], [2.121, 0.435, 15.355], [9.682, 3.452, 16.027], [3.627, 1.772, 17.374], [4.793, 3.421, 17.715], [7.23, 5.201, 19.176], [1.812, 6.98, 23.245], [4.256, 3.468, 23.29], [0.442, 3.479, 21.772], [2.056, 5.175, 19.159], [9.68, 6.672, 15.943], [9.825, 5.228, 21.477], [3.668, 0.028, 16.33], [1.849, 8.725, 21.283], [9.996, 10.769, 16.22], [6.325, 10.504, 19.596], [9.017, 1.362, 18.394], [7.097, 8.727, 21.278], [9.898, 7.01, 17.974], [9.823, 8.729, 21.471], [0.673, 6.989, 19.662], [1.852, 5.23, 21.29], [8.355, 8.728, 22.86], [3.104, 1.72, 22.868], [7.199, 1.819, 19.152], [3.163, 7.041, 19.035], [7.098, 5.235, 21.274], [2.229, 1.708, 19.042], [4.255, 10.47, 23.293], [0.553, 10.488, 19.478], [9.502, 10.478, 23.286], [8.352, 1.728, 22.857], [7.095, 1.728, 21.271], [0.945, 2.081, 17.567], [5.838, 6.955, 19.621], [9.824, 1.731, 21.473], [4.569, 1.721, 21.472], [3.172, 8.515, 16.64], [3.246, 5.091, 17.392], [4.574, 5.224, 21.48], [3.104, 8.72, 22.869], [8.714, 9.111, 18.128], [4.736, 6.917, 17.719], [8.352, 5.228, 22.86], [0.684, 1.886, 15.44], [5.686, 10.474, 21.76], [0.762, 3.45, 19.697], [8.348, 6.928, 19.265], [5.862, 5.261, 17.691], [1.848, 1.733, 21.283], [4.572, 8.722, 21.478], [3.27, 3.456, 19.262], [7.062, 6.979, 23.239], [0.535, 5.214, 17.882], [0.443, 6.978, 21.768], [5.691, 6.974, 21.766], [3.107, 5.221, 22.873], [9.904, 3.409, 18.16], [5.892, 8.509, 17.516], [2.125, 6.058, 15.215], [5.889, 3.472, 19.617], [6.091, 3.646, 13.672], [9.325, 2.999, 11.594], [3.06, 10.316, 18.749], [2.628, 8.074, 13.69], [3.201, 7.434, 15.221], [4.552, 3.834, 15.623], [8.538, 5.06, 17.562], [8.918, 5.07, 15.781], [8.419, 3.534, 19.518], [0.604, 8.687, 17.648], [4.812, -0.136, 14.674], [6.36, 2.202, 17.41], [9.975, 10.348, 17.94], [1.881, 3.39, 15.114], [-0.052, 8.92, 14.355], [2.966, 4.573, 15.657], [7.023, 7.674, 14.793], [7.786, 1.13, 15.09]]}, "run_times": ["melt and quench of 2 cells with the learned potential PET-MAD, 64 runs (162 atoms): 2,270 to 5,699 s each on 4 vCPUs (AMD EPYC, Intel Xeon).", "r²SCAN relaxation, 128 runs (162 atoms): 89 to 699 s each on 16 vCPUs (AMD EPYC, Intel Xeon).", "HSE06 single point, 4 runs (162 atoms): 408 to 1,136 s each on 16 vCPUs (AMD EPYC, Intel Xeon)."]}